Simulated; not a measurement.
{"formula": "Sc2MoIr5B2", "space_group": "P4/mbm", "property": "optical response and colour of a metal", "method": {"name": "r²SCAN", "program": "dft", "known_error": "In our tests on 21 metals, its reflectance near 633 nm missed the measured one by 4 percentage points in the median, but by 19 to 28 in copper, TiN and AuAl₂, and in an earlier test by 38 in VN."}, "notes": ["The spectrum is that of independent particles, without local fields or spin–orbit coupling. The free electrons' damping isn't calculated, but taken as 0.1 eV. The transitions between bands are smeared by 0.1 eV, and their lifetimes, which would smooth peaks and dips, are left out.", "A reflectance is a flat surface's at normal incidence, and the colour is that of its mirror reflection in daylight. They and ε are means over polarisations. The film is free-standing and has that mean ε, and the sunlight is AM1.5G. The sphere is far smaller than the wavelength, and a value for a range is a mean over photon energy.", "The lowest plasmon is taken as the first energy at which ε₁ rises through zero with an ε₂ under 2, or under 5 if that zero is sharp. The strongest peak of energy loss can lie far higher. Over 8 eV ε₁ often grazes zero, so the plasmon can be many eV wide, and another zero could have counted. Its energy hasn't been tested against measurement."], "values": {"unscreened_plasma_energy_of_free_electrons_eV": 4.04, "least_unscreened_plasma_energy_over_polarisations_eV": 2.08, "polarisation_of_plasmon_and_onset": "along c", "lowest_plasmon_eV": 16.95, "interband_onset_eV": null, "reflectance_percent": {"450 nm": 52, "550 nm": 54, "633 nm": 54, "650 nm": 54}, "permittivity_at_633_nm": {"ε1": 14, "ε2": 28}, "interband_ε2": {"0.5 eV": 27, "0.75 eV": 29, "1 eV": 23, "1.25 eV": 20, "1.5 eV": 18, "2 eV": 27, "3 eV": 22, "5 eV": 13}, "colour_CIELAB": {"L*": 78, "a*": -1, "b*": 1, "C*": 1}, "sunlight_absorbed_by_an_opaque_piece_percent": 44, "daylight_through_a_10_nm_film_percent": 16, "width_of_hyperbolic_range_eV": 0.29, "absorption_of_a_small_sphere_in_water_um2_per_um3": {"400 to 700 nm": 9.3, "700 to 1350 nm": 3.8}, "mean_interband_ε2_from_800_to_2500_nm": 23}, "structure": {"cell": {"a": 9.394, "c": 3.125}, "sites": [["Sc", "4g", 0.1772, 0.6772, 0], ["Mo", "2a", 0, 0, 0], ["Ir", "2c", 0, 0.5, 0.5], ["Ir", "8j", 0.0715, 0.2226, 0.5], ["B", "4g", 0.3797, 0.8797, 0]], "relaxed_in": "r²SCAN", "starting_structure": "a calculated one from the Alexandria database"}, "ground_state": {"method": "r²SCAN", "program": "dft", "energy_above_hull_meV_per_atom": 87, "magnetic_order": "none"}, "notes_on_the_results": {"notes": ["The free electrons' plasma energy is 4.04 eV (2.1 across c and 6.4 along c). The plasmon is given for light polarised along c, where the crystal conducts best. That polarisation's ε₁ first rises through zero at 1.71 eV, but with an ε₂ of 15 that is too damped to count as a plasmon. The lowest zero that is sharp, or has little loss, is the plasmon at 16.95 eV.", "Up to 8 eV, the mean ε₂ of the transitions between bands has a local peak of 28 at 2.3 eV. For light polarised along c, the ε₂ of the transitions between bands is already over 1 at 0.3 eV, the lowest energy that is looked at, so no onset is given. A clear window, in which it stays under 1 just above the plasmon, is looked for only where the plasmon lies under 5 eV.", "At 633 nm, depending on the polarisation, it reflects 57% across c and 49% along c, a contrast of 8 points.", "The absorption of a small sphere of it in water has no strong, clear peak between 0.5 and 5 eV, but rises to 42 μm² per μm³ by 5 eV. The sphere's plasmon needs ε₁ near −3.5 and a small ε₂.", "From 0.74 eV to 1.03 eV the crystal is hyperbolic: ε₁ is negative for one polarisation and positive for another, and in both larger in size than ε₂. The loss matters least at 0.86 eV, where ε is 26 + 21i across c and −51 + 35i along c. Its lower end is set by the negative ε₁, and just beyond it ε is −60 + 60i along c. Its upper end is set by the negative ε₁, and just beyond it ε is −25 + 25i along c."]}, "run_times": {"this_property": ["r²SCAN single point with independent-particle optics (20 atoms, 224 k-points, 112-point k-mesh for the optics, 298 bands, k·p interpolation between the k-points): 5.9 min on 4 vCPUs (Intel Xeon)."]}}